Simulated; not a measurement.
{"formula": "CsK2TlI4", "space_group": "P2/m", "property": "orbital make-up of the electronic states", "method": {"name": "r²SCAN+rVV10, with Löwdin's projections of the states", "program": "our DFT code", "known_error": "In our tests on 61 crystals, our DFT code and VASP agreed within 0.05 eV on a centre and 1 point on a share nine times in ten, but another choice of orbitals often changes a share by 10 to 60% of itself, and typically moves a centre by 0.1 eV, or by 0.3 for an early metal's d and 0.7 for a metal's p."}, "notes": ["Our DFT code projects the states on free atoms' orbitals, made orthogonal by Löwdin's method, and our own script averages over energy, so counts and shares are approximate.", "A shell's centre is the mean energy of the middle 80% of its filled states, over all its element's atoms, and its marks are the means around their 10% and 90% points. Its count includes its share of the bonds, so a formally empty shell has one too.", "Energies are from the valence-band top, and states are counted down to −17 eV. A shell may have gaps between its marks, so its centre is a mean and needn't be a level. Weight in a distant band can pull a mark far out, and the centre too.", "The shares of the highest filled and the lowest empty state are means over any states that are degenerate with them. Those within 0.3 eV can differ, since a flatter band nearby can outweigh that state.", "The rest of the states lies in shells that aren't named, such as most elements' outer s, or in no orbital, as between the atoms. Most metals' empty p shells aren't projected on, so their neighbours' counts and shares take in part of that weight.", "The empty d shell of Cs isn't projected on, so the other atoms' shares take in part of that weight.", "These states are calculated without spin–orbit coupling, which would split Cs 5p, I 5p and Tl 6p.", "The remaining notes are on the crystal's structure and ground state.", "Without spin–orbit coupling, the gap in r²SCAN+rVV10 of a halide of Tl or Pb is typically about 10% too narrow.", "With spin–orbit coupling a gap in r²SCAN+rVV10 is usually too narrow, so it needn't be nearer the real one than the gap without."], "structure": {"cell": {"a": 8.752, "b": 5.037, "c": 8.839, "beta": 109.12}, "sites": [["Cs", "1a", 0, 0, 0], ["K", "1f", 0, 0.5, 0.5], ["K", "1g", 0.5, 0, 0.5], ["Tl", "1e", 0.5, 0.5, 0], ["I", "2m", 0.2596, 0, 0.7415], ["I", "2n", 0.2692, 0.5, 0.2681]], "relaxed_in": "r²SCAN+rVV10", "starting_structure": "a calculated one from the Alexandria database"}, "values": {"filled_shells": {"Cs 5p": {"electrons_per_atom": 6.0, "centre_eV": -7.1, "lower_mark_eV": -7.2, "upper_mark_eV": -7.0}, "K 3p": {"electrons_per_atom": 6.0, "centre_eV": -12.6, "lower_mark_eV": -12.8, "upper_mark_eV": -12.4}, "Tl 6s": {"electrons_per_atom": 2.0, "centre_eV": -3.72, "lower_mark_eV": -4.2, "upper_mark_eV": -0.2}, "Tl 6p": {"electrons_per_atom": 0.9, "centre_eV": null, "lower_mark_eV": null, "upper_mark_eV": -0.9}, "I 5p": {"electrons_per_atom": 5.6, "centre_eV": -0.85, "lower_mark_eV": -1.4, "upper_mark_eV": -0.4}}, "shares_within_0.3_eV_of_the_valence_band_top_percent": {"I 5p": 81, "Tl 6s": 17, "the rest": 2}, "shares_within_0.3_eV_of_the_conduction_band_bottom_percent": {"Tl 6p": 67, "I 5p": 6, "the rest": 27}, "shares_of_the_highest_filled_state_percent": {"I 5p": 81, "Tl 6s": 18, "the rest": 1}, "shares_of_the_lowest_empty_state_percent": {"Tl 6p": 63, "I 5p": 5, "the rest": 33}}, "ground_state": {"method": "r²SCAN+rVV10", "program": "our DFT code", "energy_above_hull_meV_per_atom": 30, "magnetic_order": "none"}, "notes_on_the_results": {"notes": ["Part of Tl 6p lies far down, among the s bands, which pull its lower mark down to −11.0 eV, and can pull its centre too, which comes out at −2.42 eV, so neither is given as a value.", "The highest energy at which Cs 5p holds most of the states is −6.98 eV, and the next band begins 2.75 eV above that. The highest energy at which K 3p holds most of the states is −12.33 eV, and the next band begins 1.10 eV above that."]}, "run_times": {"this_property": ["Our DFT code, r²SCAN+rVV10 single point with density of states (8 atoms, 45 k-points, 539-point k-mesh for the density of states): 13 s on 16 vCPUs (AMD EPYC)."]}}